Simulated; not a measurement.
{"formula": "KCuAlF6", "space_group": "Pnma", "property": "surface energy and band edges", "of": {"face": "(0 1 0)", "termination": "half a plane of F, with half a plane of AlF2 at 0.40 Å, half a plane of F at 0.81 Å and KCuF2 at 2.16 Å beneath it as cut"}, "method": {"name": "r²SCAN on a slab, with HSE06 for the band edges that are marked so", "program": "dft", "known_error": "Magnets with a gap are untested, and on ten faces of other crystals ionisation energies were on average 0.8 eV too low in r²SCAN and 0.4 eV off in HSE06, and up to 1.7 and 1.1 too low."}, "notes": ["The slab was started in the crystal's magnetic order, and no other was tried at the face.", "The moments are sizes, for each element's outermost atoms, however deep those lie. Each is within a sphere whose radius is about 0.4 of its atom's shortest bond, so a change in that bond at the face changes the value by that alone.", "The cut isn't flat, but goes round some atoms.", "The cut breaks 12.4 K–F (2.81 to 3.03 Å), 6.2 Cu–F (2.09 to 2.15 Å) and 3.1 Al–F (1.82 Å) bonds per nm², for the two new faces together.", "The slab's atoms weren't shaken in DFT, so any distortion that orders the orbitals at the face may have been missed. In our tests with a U on six faces whose ions have a choice of orbitals, shaking lowered two surface energies, by 12 and 23%.", "The slab is bare and stoichiometric. A learned potential (PET-OMat) chose its cut and starting positions, from which r²SCAN relaxed it, with its middle held. A reconstruction may have been missed.", "The remaining notes are on the crystal's structure and ground state.", "r²SCAN can choose the wrong magnetic order, or give one to a crystal that really has none."], "caution": "Some of these results are doubtful; see the notes after them.", "values": {"surface_energy_J_per_m2": 0.49, "ionisation_energy_eV": 7.81, "electron_affinity_eV": 6.42, "ionisation_energy_hse06_eV": 9.79, "electron_affinity_hse06_eV": 5.04, "gap_at_face_eV": 1.38, "tensile_surface_stress_averaged_over_directions_N_per_m": -0.3, "outer_atoms_move_out_from_slab_middle_A": {"F": 0.69}, "moment_within_spheres_of_topmost_atoms_μB": {"Cu": 0.76}, "their_moment_within_spheres_in_the_crystal_μB": {"Cu": 0.77}}, "structure": {"cell": {"a": 6.632, "b": 7.039, "c": 9.739}, "sites": [["K", "4c", 0.0141, 0.25, 0.3814], ["Cu", "4c", 0.1839, 0.25, 0.7382], ["Al", "4a", 0, 0, 0], ["F", "4c", 0.0679, 0.25, 0.0135], ["F", "4c", 0.4252, 0.25, 0.8379], ["F", "8d", 0.1139, 0.5092, 0.8322], ["F", "8d", 0.2387, 0.5574, 0.0751]], "relaxed_in": "r²SCAN", "starting_structure": "a calculated one from the Materials Project", "slab": {"atoms": 108, "thickness_A": 21.1, "surface_cell": {"a": 6.63, "b": 9.74, "gamma": 90.0}}}, "ground_state": {"method": "r²SCAN", "program": "dft", "energy_above_hull_meV_per_atom": 0, "magnetic_order": "antiferromagnetic"}, "notes_on_the_results": {"notes": ["Relaxing moves F atoms by up to 1.3 Å, so the values are of a face that has rearranged, and may no longer end as it was cut.", "Relaxed in a learned potential, the crystal itself gains a little by distorting, which may have lowered this surface energy by up to 0.03 J/m².", "The remaining notes are on the crystal's structure and ground state.", "Without a U, the gap in r²SCAN of a compound with moments on an open d shell can be several times too narrow."]}, "run_times": {"this_property": ["The learned potential PET-OMat, first guess at the structure, which DFT may not use (36 atoms): 13 s on 4 vCPUs (AMD EPYC).", "The learned potential PET-OMat, screening and relaxations of candidate slabs, 4 runs: from 2.9 min (at most 96 atoms, 1 face) to 9.5 min (at most 200 atoms, 8 faces) on 16 vCPUs (AMD EPYC), summing to 23 min.", "r²SCAN relaxation in a fixed cell, 6 runs (spin-polarised, cell with vacuum): from 65 s (72 atoms, 6 k-points, 6 steps) to 2.5 min (108 atoms, 8 k-points, 7 steps) on 16 vCPUs (AMD EPYC), summing to 12 min.", "r²SCAN single point, 17 runs (spin-polarised): from 17 s (36 atoms, 36 k-points) to 22 min (108 atoms, 72 k-points, cell with vacuum) on 16 vCPUs, summing to 59 min.", "r²SCAN single point with band energies, 4 runs (spin-polarised): from 19 s (36 atoms, 24 k-points, bands at 1 k-point) to 6.2 min (108 atoms, 12 k-points, bands at 14 k-points, cell with vacuum) on 16 vCPUs, summing to 12 min.", "HSE06 single point, 4 runs (spin-polarised): from 70 s (36 atoms, 24 k-points) to 16 min (72 atoms, 6 k-points, cell with vacuum) on 16 vCPUs, summing to 22 min.", "Together these used 34 vCPU-hours.", "These runs were for 4 cuts of its faces together."]}}